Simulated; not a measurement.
{"series": "Ions by the loss of Br from MClBr3, in the gas", "what_changes": "the central atom, M", "about": "These values are gathered from the members' own records, and the series may have further members that aren't given here. A pair of members is compared in the methods that have both. The methods disagree on it if two put it in opposite orders, each by more than any stated margin, and it's otherwise too close to tell if one is within that margin. Signs are counted likewise. A percentage is null where the mean size is within the margin. Agreement between methods doesn't show that they're right.", "quantities": [{"quantity": "the threshold at 0 K of dissociative attachment, with the electron on what is lost, in eV", "methods_and_checks": ["A threshold is the least energy that an electron has to bring for the parts at rest, with no barrier or resonance calculated, and a negative one means that the step gives out energy. Single points in PySCF, in a triple-zeta basis with diffuse functions (quadruple zeta for CCSD(T)), on ωB97X-D3(BJ) structures, with a shared spin–orbit shift and, unless the value is vertical, zero-point energy. A member may never have been made. Each ion has the lowest form that any start reached. Other isomers weren't searched for, and may lie lower. Thresholds of attachment aren't checked against measurements."], "members": [{"member": "e⁻ + TiClBr3 → TiClBr2 + Br⁻", "note": "ωB97M-V is 0.46 eV from CCSD(T) for this value, so the main value is unsure. CCSD(T) is unsure, since its triples move it by 0.73 eV for this value.", "ωB97M-V": -0.39, "PBE0-D3(BJ)": -0.11, "r²SCAN-D4": 0.19, "B2GP-PLYP-D3(BJ)": 0.27, "CCSD(T)": 0.07}, {"member": "e⁻ + ZrClBr3 → ZrClBr2 + Br⁻", "ωB97M-V": 0.84, "PBE0-D3(BJ)": 0.94, "r²SCAN-D4": 0.96, "B2GP-PLYP-D3(BJ)": 1.09, "CCSD(T)": 0.93}, {"member": "e⁻ + HfClBr3 → HfClBr2 + Br⁻", "ωB97M-V": 1.21, "PBE0-D3(BJ)": 1.25, "r²SCAN-D4": 1.24, "B2GP-PLYP-D3(BJ)": 1.39, "CCSD(T)": 1.24}, {"member": "e⁻ + TaClBr3 → TaClBr2 + Br⁻", "note": "The methods disagree on the spin of TaClBr2: the singlet is lower in ωB97M-V, by up to 0.02 eV. The relaxed TaClBr2 is taken as the triplet in every method.", "ωB97M-V": 0.47, "PBE0-D3(BJ)": 0.57, "r²SCAN-D4": 0.58, "B2GP-PLYP-D3(BJ)": 0.72, "CCSD(T)": 0.49}, {"member": "e⁻ + MoClBr3 → MoClBr2 + Br⁻", "ωB97M-V": -0.59, "PBE0-D3(BJ)": -0.38, "r²SCAN-D4": -0.21, "B2GP-PLYP-D3(BJ)": -0.2, "CCSD(T)": -0.47}, {"member": "e⁻ + WClBr3 → WClBr2 + Br⁻", "ωB97M-V": -0.1, "PBE0-D3(BJ)": 0.03, "r²SCAN-D4": 0.14, "B2GP-PLYP-D3(BJ)": 0.2, "CCSD(T)": -0.09}, {"member": "e⁻ + RuClBr3 → RuClBr2 + Br⁻", "ωB97M-V": -1.39, "PBE0-D3(BJ)": -1.25, "r²SCAN-D4": -1.13, "B2GP-PLYP-D3(BJ)": -0.89, "CCSD(T)": -1.28}, {"member": "e⁻ + IrClBr3 → IrClBr2 + Br⁻", "note": "The methods disagree on the spin of IrClBr3: the quartet is lower in PBE0-D3(BJ) and r²SCAN-D4, by up to 0.16 eV. The relaxed IrClBr3 is taken as the doublet in every method.", "ωB97M-V": -1.61, "PBE0-D3(BJ)": -1.41, "r²SCAN-D4": -1.33, "B2GP-PLYP-D3(BJ)": -1.27, "CCSD(T)": -1.54}, {"member": "e⁻ + CClBr3 → CClBr2 + Br⁻", "ωB97M-V": -1.02, "PBE0-D3(BJ)": -1.11, "r²SCAN-D4": -1.24, "B2GP-PLYP-D3(BJ)": -1.01, "CCSD(T)": -1.0}, {"member": "e⁻ + SiClBr3 → SiClBr2 + Br⁻", "ωB97M-V": 0.57, "PBE0-D3(BJ)": 0.47, "r²SCAN-D4": 0.38, "B2GP-PLYP-D3(BJ)": 0.53, "CCSD(T)": 0.54}, {"member": "e⁻ + GeClBr3 → GeClBr2 + Br⁻", "ωB97M-V": -0.22, "PBE0-D3(BJ)": -0.2, "r²SCAN-D4": -0.3, "B2GP-PLYP-D3(BJ)": -0.13, "CCSD(T)": -0.13}, {"member": "e⁻ + SnClBr3 → SnClBr2 + Br⁻", "ωB97M-V": -0.33, "PBE0-D3(BJ)": -0.33, "r²SCAN-D4": -0.41, "B2GP-PLYP-D3(BJ)": -0.28, "CCSD(T)": -0.27}], "agreement": {"margin": 0.05, "all methods": {"on_each_member's_sign": {"agree": 10, "disagree": 2}, "on_each_pair's_order": {"agree": 58, "disagree": 7, "too_close_to_tell": 1}}, "PBE0-D3(BJ) against ωB97M-V": {"on_each_member's_sign": {"agree": 11, "disagree": 0, "too_close_to_tell": 1}, "on_each_pair's_order": {"agree": 62, "disagree": 3, "too_close_to_tell": 1}, "mean_difference": 0.0858, "mean_absolute_difference_as_percent_of_the_mean_size": 16.1, "mean_absolute_difference_in_changes_between_members_as_percent_of_their_mean_size": 13.4}, "r²SCAN-D4 against ωB97M-V": {"on_each_member's_sign": {"agree": 10, "disagree": 2}, "on_each_pair's_order": {"agree": 59, "disagree": 6, "too_close_to_tell": 1}, "mean_difference": 0.119, "mean_absolute_difference_as_percent_of_the_mean_size": 29.4, "mean_absolute_difference_in_changes_between_members_as_percent_of_their_mean_size": 27.4}, "B2GP-PLYP-D3(BJ) against ωB97M-V": {"on_each_member's_sign": {"agree": 10, "disagree": 2}, "on_each_pair's_order": {"agree": 60, "disagree": 6}, "mean_difference": 0.248, "mean_absolute_difference_as_percent_of_the_mean_size": 35.0, "mean_absolute_difference_in_changes_between_members_as_percent_of_their_mean_size": 23.5}, "CCSD(T) against ωB97M-V": {"on_each_member's_sign": {"agree": 11, "disagree": 1}, "on_each_pair's_order": {"agree": 61, "disagree": 3, "too_close_to_tell": 2}, "mean_difference": 0.0875, "mean_absolute_difference_as_percent_of_the_mean_size": 12.7, "mean_absolute_difference_in_changes_between_members_as_percent_of_their_mean_size": 11.0}}}, {"quantity": "the threshold at 0 K of dissociative ionisation, in eV", "methods_and_checks": ["A threshold is the least energy that an electron has to bring for the parts at rest, with no barrier or resonance calculated, and a negative one means that the step gives out energy. Single points in PySCF, in a triple-zeta basis with diffuse functions (quadruple zeta for CCSD(T)), on ωB97X-D3(BJ) structures, with a shared spin–orbit shift and, unless the value is vertical, zero-point energy. A member may never have been made. Each ion has the lowest form that any start reached. Other isomers weren't searched for, and may lie lower. The check that follows covers only the members that are marked as within it. On 16 measured thresholds of dissociative ionisation (of halomethanes, three hydrides and three carbonyls), ωB97M-V is off by a mean of 0.25 eV (2.1%), which passes the limit of 3% that was set beforehand, as do its trends."], "members": [{"member": "e⁻ + TiClBr3 → TiClBr2⁺ + Br + 2 e⁻", "ωB97M-V": 11.86, "PBE0-D3(BJ)": 11.93, "r²SCAN-D4": 11.99, "B2GP-PLYP-D3(BJ)": 11.95, "CCSD(T)": 11.94}, {"member": "e⁻ + ZrClBr3 → ZrClBr2⁺ + Br + 2 e⁻", "ωB97M-V": 11.86, "PBE0-D3(BJ)": 11.88, "r²SCAN-D4": 11.93, "B2GP-PLYP-D3(BJ)": 11.99, "CCSD(T)": 11.95}, {"member": "e⁻ + HfClBr3 → HfClBr2⁺ + Br + 2 e⁻", "ωB97M-V": 12.1, "PBE0-D3(BJ)": 12.12, "r²SCAN-D4": 12.21, "B2GP-PLYP-D3(BJ)": 12.21, "CCSD(T)": 12.17}, {"member": "e⁻ + TaClBr3 → TaClBr2⁺ + Br + 2 e⁻", "ωB97M-V": 11.1, "PBE0-D3(BJ)": 11.15, "r²SCAN-D4": 11.13, "B2GP-PLYP-D3(BJ)": 11.14, "CCSD(T)": 11.05}, {"member": "e⁻ + MoClBr3 → MoClBr2⁺ + Br + 2 e⁻", "ωB97M-V": 11.55, "PBE0-D3(BJ)": 11.62, "r²SCAN-D4": 11.65, "B2GP-PLYP-D3(BJ)": 11.61, "CCSD(T)": 11.53}, {"member": "e⁻ + WClBr3 → WClBr2⁺ + Br + 2 e⁻", "note": "The singlet of WClBr2⁺ lies too close to its triplet to be sure of its spin.", "ωB97M-V": 11.28, "PBE0-D3(BJ)": 11.32, "r²SCAN-D4": 11.34, "B2GP-PLYP-D3(BJ)": 11.35, "CCSD(T)": 11.23}, {"member": "e⁻ + RuClBr3 → RuClBr2⁺ + Br + 2 e⁻", "note": "The quintet of RuClBr2⁺ lies too close to its triplet to be sure of its spin.", "ωB97M-V": 11.27, "PBE0-D3(BJ)": 11.18, "r²SCAN-D4": 11.13, "B2GP-PLYP-D3(BJ)": 11.28, "CCSD(T)": 11.17}, {"member": "e⁻ + IrClBr3 → IrClBr2⁺ + Br + 2 e⁻", "note": "The methods disagree on the spin of IrClBr3: the quartet is lower in PBE0-D3(BJ) and r²SCAN-D4, by up to 0.16 eV. The relaxed IrClBr3 is taken as the doublet in every method. The methods disagree on the spin of IrClBr2⁺: the doublet is lower in B2GP-PLYP-D3(BJ), by up to 0.04 eV. The relaxed IrClBr2⁺ is taken as the quartet in every method.", "ωB97M-V": 11.05, "PBE0-D3(BJ)": 11.02, "r²SCAN-D4": 10.96, "B2GP-PLYP-D3(BJ)": 11.04, "CCSD(T)": 11.02}, {"member": "e⁻ + CClBr3 → CClBr2⁺ + Br + 2 e⁻", "note": "It's within the check.", "ωB97M-V": 10.05, "PBE0-D3(BJ)": 10.05, "r²SCAN-D4": 9.96, "B2GP-PLYP-D3(BJ)": 10.05, "CCSD(T)": 10.16}, {"member": "e⁻ + SiClBr3 → SiClBr2⁺ + Br + 2 e⁻", "ωB97M-V": 11.4, "PBE0-D3(BJ)": 11.49, "r²SCAN-D4": 11.49, "B2GP-PLYP-D3(BJ)": 11.41, "CCSD(T)": 11.45}, {"member": "e⁻ + GeClBr3 → GeClBr2⁺ + Br + 2 e⁻", "ωB97M-V": 11.25, "PBE0-D3(BJ)": 11.32, "r²SCAN-D4": 11.35, "B2GP-PLYP-D3(BJ)": 11.29, "CCSD(T)": 11.3}, {"member": "e⁻ + SnClBr3 → SnClBr2⁺ + Br + 2 e⁻", "ωB97M-V": 11.29, "PBE0-D3(BJ)": 11.33, "r²SCAN-D4": 11.39, "B2GP-PLYP-D3(BJ)": 11.32, "CCSD(T)": 11.34}], "agreement": {"margin": 0.05, "all methods": {"on_each_member's_sign": {"agree": 12, "disagree": 0}, "on_each_pair's_order": {"agree": 57, "disagree": 1, "too_close_to_tell": 8}}, "PBE0-D3(BJ) against ωB97M-V": {"on_each_member's_sign": {"agree": 12, "disagree": 0}, "on_each_pair's_order": {"agree": 57, "disagree": 0, "too_close_to_tell": 9}, "mean_difference": 0.0292, "mean_absolute_difference_as_percent_of_the_mean_size": 0.4, "mean_absolute_difference_in_changes_between_members_as_percent_of_their_mean_size": 10.0}, "r²SCAN-D4 against ωB97M-V": {"on_each_member's_sign": {"agree": 12, "disagree": 0}, "on_each_pair's_order": {"agree": 57, "disagree": 0, "too_close_to_tell": 9}, "mean_difference": 0.0392, "mean_absolute_difference_as_percent_of_the_mean_size": 0.8, "mean_absolute_difference_in_changes_between_members_as_percent_of_their_mean_size": 17.8}, "B2GP-PLYP-D3(BJ) against ωB97M-V": {"on_each_member's_sign": {"agree": 12, "disagree": 0}, "on_each_pair's_order": {"agree": 58, "disagree": 0, "too_close_to_tell": 8}, "mean_difference": 0.0483, "mean_absolute_difference_as_percent_of_the_mean_size": 0.4, "mean_absolute_difference_in_changes_between_members_as_percent_of_their_mean_size": 9.4}, "CCSD(T) against ωB97M-V": {"on_each_member's_sign": {"agree": 12, "disagree": 0}, "on_each_pair's_order": {"agree": 58, "disagree": 0, "too_close_to_tell": 8}, "mean_difference": 0.0208, "mean_absolute_difference_as_percent_of_the_mean_size": 0.6, "mean_absolute_difference_in_changes_between_members_as_percent_of_their_mean_size": 14.0}}}, {"quantity": "the threshold at 0 K of dissociative attachment, with the electron on what remains, in eV", "methods_and_checks": ["A threshold is the least energy that an electron has to bring for the parts at rest, with no barrier or resonance calculated, and a negative one means that the step gives out energy. Single points in PySCF, in a triple-zeta basis with diffuse functions (quadruple zeta for CCSD(T)), on ωB97X-D3(BJ) structures, with a shared spin–orbit shift and, unless the value is vertical, zero-point energy. A member may never have been made. Each ion has the lowest form that any start reached. Other isomers weren't searched for, and may lie lower. Thresholds of attachment aren't checked against measurements."], "members": [{"member": "e⁻ + TiClBr3 → TiClBr2⁻ + Br", "note": "ωB97M-V is 0.73 eV from CCSD(T) for this value, so the main value is unsure. CCSD(T) is unsure, since its triples move it by 1.13 eV for this value.", "ωB97M-V": 0.47, "PBE0-D3(BJ)": 0.95, "r²SCAN-D4": 1.53, "B2GP-PLYP-D3(BJ)": 1.36, "CCSD(T)": 1.2}, {"member": "e⁻ + ZrClBr3 → ZrClBr2⁻ + Br", "note": "The singlet of ZrClBr2⁻ lies too close to its triplet to be sure of its spin.", "ωB97M-V": 2.57, "PBE0-D3(BJ)": 2.72, "r²SCAN-D4": 2.85, "B2GP-PLYP-D3(BJ)": 2.94, "CCSD(T)": 2.76}, {"member": "e⁻ + HfClBr3 → HfClBr2⁻ + Br", "ωB97M-V": 3.07, "PBE0-D3(BJ)": 3.29, "r²SCAN-D4": 3.44, "B2GP-PLYP-D3(BJ)": 3.27, "CCSD(T)": 3.02}, {"member": "e⁻ + TaClBr3 → TaClBr2⁻ + Br", "ωB97M-V": 2.09, "PBE0-D3(BJ)": 2.22, "r²SCAN-D4": 2.37, "B2GP-PLYP-D3(BJ)": 2.44, "CCSD(T)": 2.15}, {"member": "e⁻ + MoClBr3 → MoClBr2⁻ + Br", "note": "CCSD(T) is unsure, since its triples move it by 0.64 eV for this value.", "ωB97M-V": -0.06, "PBE0-D3(BJ)": 0.33, "r²SCAN-D4": 0.66, "B2GP-PLYP-D3(BJ)": 0.51, "CCSD(T)": 0.14}, {"member": "e⁻ + WClBr3 → WClBr2⁻ + Br", "ωB97M-V": 1.09, "PBE0-D3(BJ)": 1.34, "r²SCAN-D4": 1.58, "B2GP-PLYP-D3(BJ)": 1.54, "CCSD(T)": 1.14}, {"member": "e⁻ + RuClBr3 → RuClBr2⁻ + Br", "note": "CCSD(T) is unsure, since its triples move it by 0.87 eV for this value.", "ωB97M-V": -2.06, "PBE0-D3(BJ)": -1.6, "r²SCAN-D4": -1.21, "B2GP-PLYP-D3(BJ)": -1.3, "CCSD(T)": -1.85}, {"member": "e⁻ + IrClBr3 → IrClBr2⁻ + Br", "note": "The methods disagree on the spin of IrClBr3: the quartet is lower in PBE0-D3(BJ) and r²SCAN-D4, by up to 0.16 eV. The relaxed IrClBr3 is taken as the doublet in every method. The quartet of IrClBr2⁻ lies too close to its doublet to be sure of its spin.", "ωB97M-V": -1.93, "PBE0-D3(BJ)": -1.4, "r²SCAN-D4": -1.09, "B2GP-PLYP-D3(BJ)": -1.36, "CCSD(T)": -1.72}, {"member": "e⁻ + CClBr3 → CClBr2⁻ + Br", "ωB97M-V": 0.01, "PBE0-D3(BJ)": 0.1, "r²SCAN-D4": -0.06, "B2GP-PLYP-D3(BJ)": 0.07, "CCSD(T)": -0.03}, {"member": "e⁻ + SiClBr3 → SiClBr2⁻ + Br", "ωB97M-V": 0.65, "PBE0-D3(BJ)": 0.8, "r²SCAN-D4": 0.87, "B2GP-PLYP-D3(BJ)": 0.78, "CCSD(T)": 0.73}, {"member": "e⁻ + GeClBr3 → GeClBr2⁻ + Br", "ωB97M-V": -0.86, "PBE0-D3(BJ)": -0.68, "r²SCAN-D4": -0.68, "B2GP-PLYP-D3(BJ)": -0.69, "CCSD(T)": -0.73}, {"member": "e⁻ + SnClBr3 → SnClBr2⁻ + Br", "ωB97M-V": -1.13, "PBE0-D3(BJ)": -1.01, "r²SCAN-D4": -1.01, "B2GP-PLYP-D3(BJ)": -1.12, "CCSD(T)": -1.09}], "agreement": {"margin": 0.05, "all methods": {"on_each_member's_sign": {"agree": 10, "disagree": 2}, "on_each_pair's_order": {"agree": 62, "disagree": 4}}, "PBE0-D3(BJ) against ωB97M-V": {"on_each_member's_sign": {"agree": 10, "disagree": 1, "too_close_to_tell": 1}, "on_each_pair's_order": {"agree": 64, "disagree": 2}, "mean_difference": 0.263, "mean_absolute_difference_as_percent_of_the_mean_size": 19.7, "mean_absolute_difference_in_changes_between_members_as_percent_of_their_mean_size": 9.1}, "r²SCAN-D4 against ωB97M-V": {"on_each_member's_sign": {"agree": 10, "disagree": 1, "too_close_to_tell": 1}, "on_each_pair's_order": {"agree": 63, "disagree": 2, "too_close_to_tell": 1}, "mean_difference": 0.445, "mean_absolute_difference_as_percent_of_the_mean_size": 34.3, "mean_absolute_difference_in_changes_between_members_as_percent_of_their_mean_size": 20.4}, "B2GP-PLYP-D3(BJ) against ωB97M-V": {"on_each_member's_sign": {"agree": 10, "disagree": 1, "too_close_to_tell": 1}, "on_each_pair's_order": {"agree": 63, "disagree": 3}, "mean_difference": 0.378, "mean_absolute_difference_as_percent_of_the_mean_size": 28.3, "mean_absolute_difference_in_changes_between_members_as_percent_of_their_mean_size": 16.6}, "CCSD(T) against ωB97M-V": {"on_each_member's_sign": {"agree": 10, "disagree": 1, "too_close_to_tell": 1}, "on_each_pair's_order": {"agree": 63, "disagree": 3}, "mean_difference": 0.151, "mean_absolute_difference_as_percent_of_the_mean_size": 12.4, "mean_absolute_difference_in_changes_between_members_as_percent_of_their_mean_size": 10.0}}}]}